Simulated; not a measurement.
{"formula": "ErScO2Te", "space_group": "P2_1/m", "property": "electric field gradients and quadrupole couplings", "method": {"name": "r²SCAN", "program": "our DFT code", "known_error": "In our tests on 74 crystals, 83 quadrupole couplings of various elements lay typically 10% from the measured ones, and within 25% four times in five, though small ones can be far off."}, "notes": ["The gradients are for atoms at rest. Vzz is the tensor's principal value of largest size. A coupling is the size of eQVzz/h, for the isotope's tabulated quadrupole moment Q (Stone, IAEA, INDC(NDS)-0833, 2021). A site's number counts its element's sites in the structure's order.", "Spin–orbit coupling is left out, which can move the gradients at and beside Te. In our tests it moved some heavy elements' by next to nothing, and Bi's in Bi₂Se₃ by over half.", "Any hyperfine field from the 4f moments of Er is left out.", "The remaining notes are on the crystal's structure and ground state.", "Er is calculated as trivalent, with its 4f electrons held in the core, so their moment and levels are left out. Its PAW file is pslibrary's, regenerated with an added f projector that was set by agreement with VASP.", "The gap in r²SCAN is typically 20 to 30% too narrow, by our tests.", "The ground state's values with spin–orbit coupling are our DFT code's without it, plus the changes that VASP finds in r²SCAN, since our DFT code can't add it with our PAW files that hold 4f electrons in the core."], "values": {"sites": {"Er": {"Vzz_1e21_V_per_m2": null}, "Sc": {"Vzz_1e21_V_per_m2": 3.8, "asymmetry": 0.76, "Vzz_axis": "at 69° to its shortest bond (to O)", "isotope": "45Sc", "quadrupole_coupling_size_MHz": 20.2, "highest_NQR_line_MHz": 4.07}, "O1": {"Vzz_1e21_V_per_m2": 1.01, "asymmetry": 0.47, "isotope": "17O", "quadrupole_coupling_size_MHz": 0.628, "highest_NQR_line_MHz": 0.181}, "O2": {"Vzz_1e21_V_per_m2": -1.02, "asymmetry": 0.23, "isotope": "17O", "quadrupole_coupling_size_MHz": 0.633, "highest_NQR_line_MHz": 0.188}, "Te": {"Vzz_1e21_V_per_m2": -4.79, "asymmetry": 0.47}}}, "structure": {"cell": {"a": 6.579, "b": 3.959, "c": 7.397, "beta": 107.83}, "sites": [["Er", "2e", 0.1739, 0.25, 0.4258], ["Sc", "2e", 0.1451, 0.25, 0.9134], ["O", "2e", 0.9812, 0.25, 0.6286], ["O", "2e", 0.9838, 0.25, 0.1122], ["Te", "2e", 0.542, 0.25, 0.2479]], "relaxed_in": "r²SCAN", "starting_structure": "a calculated one from the Alexandria database"}, "ground_state": {"method": "r²SCAN", "program": "our DFT code", "energy_above_hull_meV_per_atom": 0, "magnetic_order_without_4f_moments": "none"}, "notes_on_the_results": {"notes": ["In 10²¹ V/m², Vzz comes out as +11.6 (asymmetry 0.51) at Er. That isn't given as a value, since the 4f electrons are frozen as a round shell, which leaves out their own gradient."]}, "run_times": {"this_property": ["Our DFT code, r²SCAN single point with electric field gradients (10 atoms, 210 k-points): 26 s on 4 vCPUs (Intel Xeon)."]}}